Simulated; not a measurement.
{"formula": "Pd7AlP2Te2", "space_group": "I4/mmm", "property": "plasma frequency and Fermi velocity", "method": {"name": "r²SCAN", "program": "The DFT code and BoltzTraP2 26.3.1", "known_error": "In our tests on 28 metals, its plasma frequencies missed the measured ones by 13% in the median and were mostly too high, most of all in the magnets Fe and FeSn, at 1.7 and 2.6 times the measured."}, "notes": ["BoltzTraP2 interpolated the bands from 245 irreducible k-points. The sums over the Fermi surface are at 300 K, without spin–orbit coupling. The plasma frequency is Drude's, unscreened. All electrons are taken to have one mean free path λ, which isn't calculated. Correlations that make electrons heavier are left out."], "values": {"plasma_frequency_eV": 4.82, "rms_fermi_velocity_1e5_m_per_s": 7.52, "resistivity_times_mean_free_path_1e-16_ohm_m2": 17.3, "lowest_plasma_frequency_eV": 1.97, "highest_plasma_frequency_eV": 5.74, "resistivity_times_mean_free_path_along_best_axis_1e-16_ohm_m2": 12.9, "resistivity_times_mean_free_path_along_worst_axis_1e-16_ohm_m2": 57.0}, "structure": {"cell": {"a": 3.905, "c": 28.307}, "sites": [["Pd", "2a", 0, 0, 0], ["Pd", "4e", 0, 0, 0.1969], ["Pd", "8g", 0, 0.5, 0.0696], ["Al", "2b", 0, 0, 0.5], ["P", "4e", 0, 0, 0.1153], ["Te", "4e", 0, 0, 0.2934]], "relaxed_in": "r²SCAN", "starting_structure": "a calculated one from the Alexandria database"}, "ground_state": {"method": "r²SCAN", "program": "dft", "energy_above_hull_meV_per_atom": 52, "magnetic_order": "none"}, "notes_on_the_results": {"notes": ["The plasma frequency is 5.74 eV in the ab plane and 1.97 along c, with a root mean square of 4.82. On their own k-mesh, these sums have 0.28 states per eV and atom at the Fermi level.", "The resistivity times λ is 12.9 × 10⁻¹⁶ Ω m² in the ab plane and 57.0 along c, with a harmonic mean of 17.3."]}, "run_times": {"this_property": ["r²SCAN single point with band energies (12 atoms, 200 k-points, bands at 45 k-points): 35 s on 4 vCPUs (Intel Xeon).", "r²SCAN single point with band energies, 4 runs (12 atoms, 200 k-points): from 10 s (bands at 119 k-points) to 31 s (bands at 320 k-points) on 16 vCPUs, summing to 81 s.", "BoltzTraP2, band interpolation and Boltzmann transport, 3 runs (12 atoms, 9 bands): from 4 s (45 irreducible k-points) to 8 s (245 irreducible k-points) on 4 vCPUs (AMD EPYC), summing to 17 s.", "Together these used 25 vCPU-minutes."]}}